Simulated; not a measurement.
{"formula": "AlSb", "space_group": "F-43m", "property": "the volume at which its energy is least, and the bulk modulus", "method": {"name": "AFQMC on the volume, starting from the crystal as relaxed in r²SCAN+rVV10", "program": "Our DFT code; VASP 6.6.1", "by_quantity": ["bulk modulus: AFQMC, under hydrostatic pressure; in a supercell of 8 atoms, carried to the infinite crystal by the RPA", "volume: AFQMC; in a supercell of 8 atoms, carried to the infinite crystal by the RPA"], "in_general": "Auxiliary-field quantum Monte Carlo (AFQMC), without a constraint, in a supercell of up to 168 electrons, carried to the infinite crystal by Hartree–Fock and the random-phase approximation (RPA). It takes three volumes, without vibrations. For twelve simple crystals its volumes lay 0.9% above the measurements in Goldzak et al. (2022) on average, and r²SCAN's 1.2%. Its bulk moduli missed by 2% (at most 8%), and r²SCAN's by 3%. Our DFT code does the random walk, with harder atomic datasets than a ground state's, at their own cutoff. VASP gives Hartree–Fock and the RPA. Our own scripts choose the supercells, extrapolate in the basis and the k-mesh, and add the parts.", "caveats": ["Our DFT code calculated the energy by auxiliary-field quantum Monte Carlo (AFQMC) at 26.42, 29.20 and 32.27 Å³ per atom, in a supercell of 8 atoms at one k-point, with a basis made from PBEsol's orbitals. VASP carried it to the infinite crystal by the random-phase approximation (RPA) on Hartree–Fock orbitals.", "The errors are judged from the walk's noise, and from our tests on other crystals against measurements and in larger supercells.", "Correlation in the outer cores of Al and As is left out here, and in tests with the RPA that omission enlarged three compounds' volumes by 0.7 to 2.5%."]}, "notes": ["Our DFT code calculated the energy by auxiliary-field quantum Monte Carlo (AFQMC) at 26.42, 29.20 and 32.27 Å³ per atom, in a supercell of 8 atoms at one k-point, with a basis made from PBEsol's orbitals. VASP carried it to the infinite crystal by the random-phase approximation (RPA) on Hartree–Fock orbitals.", "The errors are judged from the walk's noise, and from our tests on other crystals against measurements and in larger supercells. The curve's shape is r²SCAN+rVV10's: the volume takes only its slope from AFQMC, and the bulk modulus its curvature too."], "values": {"volume_by_AFQMC_in_Å³_per_atom": 28.88, "correction_by_AFQMC_to_the_volume_in_%": -1.1, "bulk_modulus_by_AFQMC_in_GPa": 61}, "structure": {"cell": {"a": 6.159}, "sites": [["Al", "4a", 0, 0, 0], ["Sb", "4c", 0.25, 0.25, 0.25]], "relaxed_in": "r²SCAN+rVV10", "starting_structure": "a measured one from the Crystallography Open Database"}, "notes_on_the_results": {"notes": ["Volume by AFQMC: 28.88 ± 0.31 Å³ per atom, with the atoms at rest, which is 1.1% smaller than r²SCAN+rVV10's 29.20. That makes a = 6.137 ± 0.022 Å.", "Bulk modulus by AFQMC: 61 ± 5 GPa, at that volume. On the same path r²SCAN+rVV10 gives 57 GPa, at its own volume.", "From the smallest volume to the largest, AFQMC's energy changes by 15 meV per atom, and r²SCAN+rVV10's by −7. Of AFQMC's, Hartree–Fock gives −106, the RPA's correlation 141 and the walk −20.", "Found in the same way, and set against r²SCAN+rVV10's, the volume with Hartree–Fock alone is about 5% larger, and with the RPA on Hartree–Fock orbitals it is about 2% smaller."], "on_the_method": {"uncertainty_of_the_calculation": {"bulk modulus": "5.0 GPa", "volume": "0.31 Å³ per atom"}}}, "run_times": {"this_calculation": ["Our DFT code, PBEsol ground state (2 atoms, 4×4×4 k-mesh): 1 s on 4 vCPUs (Intel Xeon).", "Our DFT code, r²SCAN+rVV10 relaxation in a fixed cell, 3 runs (2 atoms, 9×9×9 k-mesh, 1 step): 3 to 5 s each on 4 vCPUs (Intel Xeon), summing to 11 s.", "Our DFT code, free-projection AFQMC energy with its PBEsol orbitals, 3 runs (8 atoms, 1 k-point, 32 correlated electrons, 104 orbitals): from 3.2 min (statistical error of 0.7 meV per atom) to 3.8 min (statistical error of 0.6 meV per atom) on 16 vCPUs (Intel Xeon), summing to 10 min."]}}